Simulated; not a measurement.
{"formula": "Rb4AcNp3O12", "space_group": "Im-3m", "property": "effective masses", "method": {"name": "r²SCAN without spin–orbit coupling or phonons, as the bare bands' conductivity masses, averaged over each edge's carriers at 300 K", "program": "The DFT code and BoltzTraP2 26.3.1"}, "notes": ["The distance to the next band is the least at one k-point, among the states within 0.1 eV of the edge.", "The masses are averaged over magnetic domains.", "The moments are held in their order, which a real crystal may have lost at 300 K. Another order, even of nearly the same energy, can halve or double a heavy mass.", "Values are capped at 50 mₑ. A heavier mass is only rough, and the interpolation's noise can make it far too light.", "The calculated cell is nearly 8 copies of a smaller one. That folds the bands, so the next band can be the same one, brought from another wavevector.", "In reality an actinide's 5f bands are much changed by spin–orbit coupling and by correlation, which are left out, so the figures for any edge that is made of them are only a rough guide.", "The remaining notes are on the crystal's structure and ground state.", "A partly filled 5f shell has several states in r²SCAN, and a calculation can end in one that is up to 0.1 eV per atom above the lowest, with another gap and another ranking of the magnetic orders.", "The ground state's moments on neptunium are the spins alone, without the orbital moments that spin–orbit coupling brings. The real moments on neptunium, and their order, may be quite different, or they may vanish.", "r²SCAN puts the filled 5f levels of neptunium too high and the empty ones too low, so the real gap may be much wider than r²SCAN's, as it was by 1.5 to 2 eV in our tests of three dioxides.", "The ground state's band edges weren't searched for again with spin–orbit coupling, so its gap with that may be too wide. The ground state's two gaps alone don't show whether spin–orbit coupling has inverted the bands.", "With spin–orbit coupling a gap in r²SCAN is usually too narrow, unless the bands are inverted, so it needn't be nearer the real one than the gap without.", "r²SCAN can choose the wrong magnetic order, or give one to a crystal that really has none."], "caution": "Some of these results are doubtful; see the notes after them.", "values": {"electron_mass_mₑ": 6.4, "electron_density_of_states_mass_mₑ": 7.5, "effective_density_of_conduction_states_at_300_K_per_cm3": 5.1e+20, "distance_to_the_next_conduction_band_of_its_spin_eV": 0.0, "hole_mass_mₑ": "over 50", "hole_density_of_states_mass_mₑ": 14, "effective_density_of_valence_states_at_300_K_per_cm3": 1.3e+21, "distance_to_the_next_valence_band_of_its_spin_eV": 0.39}, "structure": {"cell": {"a": 8.79}, "sites": [["Rb", "8c", 0.25, 0.25, 0.25], ["Ac", "2a", 0, 0, 0], ["Np", "6b", 0, 0.5, 0.5], ["O", "12d", 0.25, 0, 0.5], ["O", "12e", 0.277, 0, 0]], "relaxed_in": "r²SCAN", "starting_structure": "a calculated one from the Alexandria database"}, "ground_state": {"method": "r²SCAN", "program": "dft", "energy_above_hull_meV_per_atom": 36, "magnetic_order": "antiferromagnetic", "kind_of_order_is_decided_in_this_method": false}, "notes_on_the_results": {"notes": ["Spin–orbit coupling, which is left out, takes much of r²SCAN's gap, so the real masses may be far from these, and even several times lighter.", "Holes: 100 mₑ in all directions. Their density-of-states mass, with all bands and valleys, is 14.2 mₑ. At the edge's own wavevector, the next band of its spin lies 0.45 eV lower. Among the states within 0.1 eV of the edge, that vertical distance falls to about 0.39 eV.", "The gap of these bands, 0.64 eV, is well under HSE06's, 2.92, so their edges may be other states than the real ones, or have other shapes.", "The remaining notes are on the crystal's structure and ground state.", "The magnetic order is undecided, since the lowest states are too close to rank with confidence.", "The gap depends on the order: in r²SCAN and on the same k-points, another state, with a net moment of 2.0 μB per formula unit, has a gap that is 0.15 eV narrower.", "In its magnetic order, a distortion shifts atoms by up to 0.09 Å, which is averaged out in the structure that is given."], "on_the_method": {"known_error": "We have no test on magnets or on bands as narrow as its electrons' and holes', whose masses depend strongly on the functional, and whose real carriers often hop as small polarons."}}, "run_times": {"this_property": ["r²SCAN single point with band energies, 7 runs (40 atoms, 75 k-points, spin-polarised): from 87 s (bands at 1 k-point) to 20 min (bands at 160 k-points) on 16 vCPUs (Intel Xeon), summing to 94 min.", "BoltzTraP2, band interpolation and Boltzmann transport (40 atoms, 20 bands, 128 irreducible k-points): 5 s on 4 vCPUs (Intel Xeon).", "Together these used 25 vCPU-hours."]}}